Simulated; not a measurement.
{"material": "amorphous Sn₅₇In₂₀Ga₁₄Zn₉ oxide", "nominal_atomic_percent": {"Ga": 5.11, "In": 7.3, "O": 63.5, "Sn": 20.8, "Zn": 3.28}, "how_its_cells_were_made": "The learned potential PET-MAD-S 1.6 cooled 6 melts of about 97 atoms (starting temperature 3300 to 3700 K) at 72 to 81 K/ps, with its pressure corrected to DFT's, to 45% of their starting temperature, and then to 300 K in a few ps. VASP, in r²SCAN+rVV10 without spin, then relaxed each glass's atoms and volume at 0 K. Springs kept the hot anions from pairing. So fast a quench leaves more disorder than a real glass has, and the composition may really crystallise or unmix.", "cell": "Number 2 of 6. One cell's values scatter about the glass's.", "atoms_in_the_cell": {"Ga": 5, "In": 7, "O": 62, "Sn": 20, "Zn": 4}, "structure": {"method": "A learned potential's quench, last relaxed in r²SCAN+rVV10 by our DFT code.", "cubic_cell_side_angstrom": 10.656, "positions_angstrom": {"Ga": [[3.2, 9.96, 4.49], [0.93, 3.61, 9.12], [0.25, 3.97, 4.99], [9.29, 4.01, 0.88], [2.1, 6.28, 9.36]], "In": [[2.0, 6.55, 4.72], [5.42, 6.84, 8.52], [3.05, 7.06, 1.84], [8.0, 9.83, 4.29], [4.43, 4.25, 3.46], [9.33, 6.93, 5.9], [3.63, 4.28, 6.64]], "O": [[9.72, 0.46, 4.44], [4.9, 2.44, 7.23], [10.34, 0.24, 1.41], [3.47, 8.16, 4.66], [5.57, 8.03, 6.64], [5.67, 0.38, 0.88], [3.28, 0.84, 10.59], [9.55, 0.26, 7.31], [1.63, 4.83, 5.86], [2.21, 2.7, 7.76], [7.8, 10.61, 2.3], [7.21, 0.95, 5.25], [1.58, 10.12, 6.49], [10.37, 2.33, 8.6], [0.38, 3.16, 3.32], [8.23, 5.2, 10.53], [0.07, 5.1, 1.47], [4.61, 8.72, 8.99], [1.56, 10.39, 3.84], [6.22, 8.92, 3.86], [1.35, 7.58, 2.88], [8.92, 3.72, 5.21], [3.37, 5.77, 8.17], [0.21, 2.26, 5.95], [3.71, 2.86, 4.84], [8.15, 2.03, 10.56], [0.61, 7.78, 5.78], [9.78, 7.56, 0.51], [8.37, 3.14, 2.31], [4.1, 10.44, 2.93], [0.42, 5.41, 9.14], [3.68, 8.81, 0.88], [4.53, 0.03, 5.61], [6.75, 10.64, 8.05], [7.5, 7.64, 8.91], [8.32, 6.03, 2.45], [4.26, 5.7, 5.05], [8.86, 5.58, 7.45], [2.49, 3.42, 10.11], [10.21, 5.77, 4.3], [7.03, 8.3, 1.05], [5.64, 2.02, 2.99], [5.08, 7.14, 2.51], [3.51, 0.19, 8.18], [7.29, 6.1, 5.09], [5.35, 2.73, 9.94], [7.82, 2.73, 7.45], [6.17, 4.74, 2.42], [2.6, 5.72, 0.38], [5.39, 6.02, 10.47], [8.38, 8.77, 6.06], [5.71, 5.04, 7.56], [2.06, 1.85, 2.06], [2.54, 5.18, 3.0], [9.94, 8.03, 8.17], [9.38, 8.56, 3.07], [3.88, 3.45, 1.56], [1.05, 0.14, 9.32], [1.86, 8.1, 9.24], [6.36, 3.67, 5.02], [8.87, 10.11, 9.97], [0.07, 2.92, 0.38]], "Sn": [[1.75, 3.87, 1.56], [8.9, 1.73, 6.04], [4.0, 1.41, 1.73], [10.08, 1.1, 10.22], [2.96, 9.66, 9.83], [5.4, 7.32, 4.76], [0.45, 1.17, 3.06], [5.06, 9.82, 7.37], [8.9, 9.28, 1.18], [9.23, 6.52, 9.31], [5.44, 9.24, 1.95], [3.75, 2.05, 8.97], [6.73, 6.28, 1.21], [5.39, 1.86, 5.28], [7.1, 1.66, 1.61], [10.23, 6.78, 2.46], [0.94, 1.06, 7.44], [8.37, 9.36, 8.07], [7.75, 4.54, 3.71], [7.33, 4.51, 6.69]], "Zn": [[0.29, 9.54, 5.02], [6.86, 1.98, 8.93], [1.05, 8.57, 7.56], [4.35, 4.43, 10.56]]}}, "density": {"method": "The volume that VASP's r²SCAN+rVV10 gave after the learned potential's quench.", "known_error": "It was 4% from the measured density (root mean square) in 45 oxide glasses and dense films.", "g_per_cm3": 6.56}, "thermal_conductivity": {"method": "Calculated by the harmonic theory of Allen and Feldman, in r²SCAN+rVV10 without spin, by our plane-wave PAW DFT code. That relaxed the cell's atoms again at its volume, to 0.003 eV/Å, and found its force constants by perturbation theory, at 500 eV and Γ. They were interpolated to 4×4×4 wavevectors, with the long-ranged forces of the Born charges. A mode's diffusivity sums its couplings to the others by the heat flux, and we gave that sum's delta function a Gaussian's standard deviation of 1.1 meV, which is four spacings of the lower half of the modes. The modes have Bose–Einstein statistics, and the structure is frozen at every temperature. Anharmonicity, the long free paths of sound waves, any electrons' heat and a film's interfaces are left out.", "known_error": "It usually reads low, and it failed its check on films. For about 55 bulk oxide glasses at room temperature, it gave a median 0.8 of the measured value, and 0.65 to 1.1 for eight in ten. About a quarter of those were measured as diffusivities, which we multiplied by our own heat capacities. For 19 oxide and nitride films the median was 0.8 too, but that range was 0.5 to 1.6, and it predicted the changes between one laboratory's films no better than assuming none. In–Zn and In–Ga–Zn oxides read 0.45 to 0.75, and no oxide of Hf or Zr could be checked. Other temperatures are nearly unchecked, and the cold values can be much lower still, as Si₃N₄'s was at 100 K.", "at_300_k_w_per_m_k": 0.855, "along_x_y_and_z_at_300_k_w_per_m_k": [0.863, 0.904, 0.799], "by_temperature_w_per_m_k": {"100 K": 0.459, "150 K": 0.617, "200 K": 0.726, "250 K": 0.802, "300 K": 0.855, "400 K": 0.92, "500 K": 0.956, "600 K": 0.977}}, "dielectric_response": {"method": "Perturbation theory in r²SCAN+rVV10 by our DFT code, on a shifted 2×2×2 mesh, with the ions' part from the harmonic modes at Γ. One soft mode can dominate that part in a cell.", "known_error": "These weren't themselves checked against measurements. In 356 oxide cells both constants were a median 2% above those of a method in VASP, whose static constant erred by about 25% against measured oxides. That one was 1.6 to 1.8 times too high for five of nine films with much La or Zr, and only 0.4 to 0.6 of the four highest measured constants, those of Nb₂O₅, SrTa₂O₆, LaLuO₃ and a bismuth borate.", "electronic_dielectric_constant": 4.28, "static_dielectric_constant": 15.3, "mean_born_charges_e": {"Ga": 3.08, "In": 3.36, "O": -2.1, "Sn": 4.11, "Zn": 2.22}}, "run_times": ["r²SCAN+rVV10 relaxation, perturbation theory with a field and Allen–Feldman sums in our DFT code (98 atoms): 616 s on 16 vCPUs (AMD EPYC)."]}